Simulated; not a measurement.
{"material": "amorphous SiO₂/largely crystalline HfO₂ with an oxide layer of 75% Eu and 25% U", "family": "dipole layers between amorphous silica and largely crystalline hafnia", "design": {"dopant": "Eu", "codopant": "U", "share": 25}, "added_cations_1e14_per_cm2": {"Eu": 5.44, "U": 1.81}, "method": "Learned potentials made this structure. NEP89 quenched the two films, and PET-MAD relaxed them, and then, with every mass set to 25 u, melted the middle of the stack at 5000 K, held it at 3200 K for 4.5 ps, cooled it to 1400 K in 9 ps and then to 100 K, and relaxed it. r²SCAN in VASP at 420 eV (PAW, Γ point, dipole correction) then relaxed it for up to 12 steps, towards 0.12 eV/Å. Atoms tagged 0 stayed where the potentials put them, and those tagged 2 moved as one body. A threshold shift is the vacuum step of a blank, which is the same stack with a layer of HfO₂, less this stack's. The learned potential is poor for open 4f shells, so it melted Y in place of Eu, and only the DFT relaxation tells the two apart. There Eu is trivalent, with its 4f electrons held in the core, so their levels are left out of the gap. Our DFT code has no PAW file of Eu, Gd or Yb with 4f in the core, so VASP calculated these cells. The undoped ones are our DFT code's.", "check_against_measurements": "This method missed its check: for six elements, differences between mean shifts were 0.32 V off, where 0.25 was allowed and predicting no change gives 0.44. That supports a large change's direction, and not its size. The other quantities are unchecked. No measured shift was compared for Eu. No measured shift was compared for U.", "limits": "There is no silicon channel, gate metal or fixed charge, and the layer was put at the interface by hand. The potentials have no explicit long-range electrostatics. PET-MAD's energies favour large dipoles more than r²SCAN's do, so it probably exaggerates differences between layers. The slab's free faces can set its gap. The melt's height is fixed by an assumed volume for each oxide, which the added thickness mostly repeats.", "note": "This is one small glass. Its step scatters from glass to glass by 0.6 to 1.2 V, depending on the layer, so only the mean of many is a prediction. A state's shares are of its weight inside VASP's PAW spheres, and another division would give other shares.", "zero_of_the_shifts": "The blank only adds HfO₂ to HfO₂, which should shift nothing, yet its vacuum step lies 0.26 ± 0.05 V from that of the stack with no layer, for an unknown cause. So the zero of these shifts is unsure by about that much, and those from the blank were mostly more negative than the measured ones.", "threshold_shift_of_all_cells_V": {"mean": -0.337, "standard_error": 0.071, "cells": 123, "mean_from_the_stack_with_no_layer": -0.099}, "r2SCAN": {"vacuum_step_hafnia_less_silica_eV": -1.839, "slab_gap_eV": 1.496, "highest_filled_state_shares": {"Si": 0.0, "O": 0.84, "Hf": 0.03, "Eu": 0.07, "U": 0.06}, "lowest_empty_state_shares": {"Si": 0.0, "O": 0.01, "Hf": 0.0, "Eu": 0.0, "U": 0.99}, "threshold_shift_V": 0.878, "largest_force_left_eV_per_angstrom": 0.588, "dopants": {"Eu": {"effective_coordination_number": 5.3, "oxygen_bond_angstrom": 2.303, "share_of_its_oxygens_on_Si": 0.14, "share_of_its_oxygens_on_Hf": 0.72}, "U": {"effective_coordination_number": 4.61, "oxygen_bond_angstrom": 2.02, "share_of_its_oxygens_on_Si": 0.22, "share_of_its_oxygens_on_Hf": 0.22}}, "Si_O_Si_bridges": 45, "oxygens_on_one_Si": 6, "O_O_bonds": 0}, "structure_from_the_learned_potentials": {"cell_angstrom": [10.5, 10.5, 30.0], "elements": "Si O Si O O Si Si O Si O O O O Si O Si O O O O Si O Si O O Si Si Si O O O O Si O O Si O O O Si O O O Si O Si O O O O O O O Si Si O O O O O O O Si Si Si O Si O O Si O O Hf Hf Hf Hf Hf O O O Hf Hf O Hf Hf O O O O O O Hf O O O O O O Hf Hf O Hf O O O O O O Hf O O O Hf O Hf O Hf Hf O O O O O Hf O Hf O O O O O Hf Hf O Hf Hf O O O O O O O O O O O O Eu O O O O O Eu Eu O O U O O Eu O O Eu Eu U", "tags": "11110010100100000000010111100001010100101010001010110011000111111111001122212222211122112112121211111212111212122212112122121212122112212111212211111111111111111111111", "positions_angstrom": [[7.121, 4.787, 9.111], [6.573, 3.589, 12.52], [1.028, 1.919, 11.614], [2.459, 1.265, 11.789], [0.617, 8.298, 5.846], [5.634, 7.336, 8.526], [6.084, 4.829, 11.61], [6.863, 6.361, 8.976], [7.897, 0.169, 12.106], [8.092, 10.269, 7.922], [0.619, 5.64, 5.982], [5.02, 7.876, 9.888], [3.835, 1.949, 5.356], [0.667, 4.243, 6.812], [4.625, 6.351, 7.7], [8.202, 0.136, 6.328], [4.425, 3.103, 7.597], [7.179, 9.641, 5.516], [0.771, 4.534, 8.41], [8.822, 2.155, 8.556], [4.677, 1.736, 8.436], [5.922, 4.28, 10.075], [8.435, 2.931, 7.19], [2.614, 8.821, 9.447], [7.438, 5.845, 11.668], [3.103, 5.852, 11.703], [3.976, 1.043, 11.344], [1.352, 7.004, 6.442], [7.817, 1.752, 6.205], [5.42, 7.312, 5.354], [9.778, 3.491, 6.49], [0.063, 8.656, 10.115], [3.579, 0.453, 5.999], [9.174, 4.15, 12.517], [2.006, 3.444, 6.379], [3.726, 8.552, 10.581], [9.753, 10.49, 5.847], [1.272, 7.04, 8.075], [3.198, 7.479, 11.68], [5.799, 8.831, 5.92], [4.204, 9.937, 11.209], [2.869, 7.014, 5.893], [0.907, 3.191, 10.623], [7.788, 0.97, 8.971], [6.238, 1.427, 8.76], [0.658, 9.84, 6.344], [8.496, 4.418, 9.88], [2.009, 0.063, 5.789], [10.402, 5.657, 10.823], [0.725, 9.852, 7.953], [7.787, 0.556, 10.524], [9.303, 8.335, 17.266], [3.978, 0.544, 7.577], [3.627, 3.347, 6.201], [0.009, 9.586, 11.49], [9.034, 9.516, 12.174], [5.976, 8.555, 7.513], [4.214, 4.76, 5.602], [7.401, 4.099, 7.712], [1.114, 9.098, 12.498], [6.657, 10.163, 12.951], [4.032, 1.8, 9.906], [8.9, 5.158, 11.242], [1.015, 4.69, 10.004], [7.981, 3.168, 13.155], [4.634, 5.365, 12.041], [1.126, 8.545, 8.903], [0.579, 6.024, 14.937], [4.566, 9.791, 5.438], [4.319, 6.324, 6.098], [8.397, 1.598, 12.883], [2.495, 5.33, 10.267], [6.913, 4.382, 23.114], [9.5, 2.629, 24.213], [4.25, 9.632, 24.205], [2.83, 4.604, 19.25], [9.502, 9.629, 24.21], [8.354, 0.883, 24.638], [5.504, 6.13, 22.63], [2.782, 6.131, 22.825], [1.666, 4.382, 23.116], [5.601, 6.018, 20.439], [1.51, 4.546, 21.0], [2.478, 0.648, 19.173], [9.5, 6.128, 24.212], [5.544, 4.385, 24.589], [9.425, 7.626, 20.344], [3.899, 6.532, 19.628], [0.294, 7.884, 24.579], [3.517, 10.247, 14.495], [8.683, 2.357, 19.924], [1.667, 7.883, 23.109], [1.454, 7.886, 21.038], [8.352, 4.382, 24.64], [4.318, 4.227, 20.509], [0.293, 4.378, 24.586], [6.216, 2.576, 18.71], [1.525, 6.185, 18.793], [2.77, 7.841, 18.353], [5.319, 0.584, 14.212], [6.525, 9.912, 18.727], [6.916, 7.877, 23.11], [9.686, 4.768, 19.669], [2.779, 2.634, 22.829], [6.938, 5.936, 18.896], [6.896, 1.019, 15.533], [3.791, 4.453, 17.495], [0.255, 2.624, 22.63], [5.454, 2.569, 20.544], [8.034, 6.128, 22.819], [6.332, 7.941, 20.816], [5.501, 2.64, 22.629], [6.917, 0.882, 23.111], [2.779, 9.633, 22.817], [0.018, 9.397, 20.58], [5.543, 0.884, 24.578], [7.908, 1.018, 18.667], [5.413, 9.806, 20.376], [8.353, 7.875, 24.638], [9.38, 0.631, 17.394], [8.029, 2.634, 22.824], [3.103, 7.886, 24.636], [1.178, 0.736, 20.829], [4.25, 2.634, 24.215], [3.728, 9.386, 19.289], [1.664, 0.882, 23.111], [2.043, 2.717, 19.129], [3.103, 0.88, 24.636], [1.776, 8.249, 16.593], [0.252, 9.633, 22.625], [5.544, 7.882, 24.582], [0.267, 9.596, 16.992], [7.943, 4.094, 19.034], [3.103, 4.385, 24.646], [4.252, 6.133, 24.215], [0.348, 6.227, 20.47], [5.502, 9.628, 22.622], [8.9, 10.11, 19.772], [1.157, 9.427, 18.913], [6.82, 4.284, 20.939], [0.259, 6.127, 22.632], [2.084, 0.688, 17.268], [0.293, 0.877, 24.584], [8.026, 9.629, 22.828], [3.488, 6.93, 14.42], [6.629, 0.878, 20.991], [2.001, 5.284, 12.735], [8.038, 3.382, 14.723], [7.915, 8.087, 18.799], [5.572, 4.993, 15.469], [4.49, 2.047, 15.38], [0.261, 3.002, 15.567], [0.811, 2.474, 13.153], [2.606, 3.978, 15.013], [9.092, 1.484, 15.417], [2.056, 8.692, 14.324], [8.208, 3.035, 17.385], [4.87, 1.59, 12.537], [3.766, 5.666, 15.827], [4.134, 1.092, 20.32], [0.101, 0.702, 11.1], [2.349, 1.6, 15.334], [4.191, 7.241, 17.115], [0.452, 10.424, 15.169], [6.208, 3.04, 16.235], [0.221, 2.791, 20.405], [0.715, 4.35, 14.154]]}, "structure_after_r2SCAN": {"cell_angstrom": [10.5, 10.5, 30.0], "elements": "Si O Si O O Si Si O Si O O O O Si O Si O O O O Si O Si O O Si Si Si O O O O Si O O Si O O O Si O O O Si O Si O O O O O O O Si Si O O O O O O O Si Si Si O Si O O Si O O Hf Hf Hf Hf Hf O O O Hf Hf O Hf Hf O O O O O O Hf O O O O O O Hf Hf O Hf O O O O O O Hf O O O Hf O Hf O Hf Hf O O O O O Hf O Hf O O O O O Hf Hf O Hf Hf O O O O O O O O O O O O Eu O O O O O Eu Eu O O U O O Eu O O Eu Eu U", "tags": "11110010100100000000010111100001010100101010001010110011000111111111001122212222211122112112121211111212111212122212112122121212122112212111212211111111111111111111111", "positions_angstrom": [[7.202, 4.802, 9.12], [6.745, 3.719, 12.762], [1.201, 1.989, 11.673], [2.718, 1.639, 12.069], [0.617, 8.298, 5.846], [5.634, 7.336, 8.526], [6.232, 4.827, 11.692], [6.863, 6.361, 8.976], [8.07, 0.139, 12.056], [8.092, 10.269, 7.922], [0.619, 5.64, 5.982], [5.064, 7.935, 9.895], [3.835, 1.949, 5.356], [0.667, 4.243, 6.812], [4.625, 6.351, 7.7], [8.202, 0.136, 6.328], [4.425, 3.103, 7.597], [7.179, 9.641, 5.516], [0.771, 4.534, 8.41], [8.822, 2.155, 8.556], [4.677, 1.736, 8.436], [6.131, 4.19, 10.182], [8.435, 2.931, 7.19], [2.67, 8.774, 9.425], [7.567, 5.875, 11.643], [3.205, 5.828, 11.723], [4.096, 1.103, 11.404], [1.352, 7.004, 6.442], [7.817, 1.752, 6.205], [5.42, 7.312, 5.354], [9.778, 3.491, 6.49], [0.189, 8.655, 10.175], [3.579, 0.453, 5.999], [9.33, 4.17, 12.411], [2.006, 3.444, 6.379], [3.752, 8.565, 10.598], [9.753, 10.49, 5.847], [1.272, 7.04, 8.075], [3.316, 7.46, 11.726], [5.799, 8.831, 5.92], [4.082, 9.976, 11.269], [2.869, 7.014, 5.893], [1.023, 3.253, 10.686], [7.788, 0.97, 8.971], [6.238, 1.427, 8.76], [0.658, 9.84, 6.344], [8.65, 4.536, 9.785], [2.009, 0.063, 5.789], [10.528, 5.743, 10.787], [0.725, 9.852, 7.953], [7.896, 0.464, 10.483], [9.868, 8.114, 17.273], [3.978, 0.544, 7.577], [3.627, 3.347, 6.201], [0.286, 9.618, 11.509], [9.34, 9.662, 12.238], [5.976, 8.555, 7.513], [4.214, 4.76, 5.602], [7.401, 4.099, 7.712], [1.385, 9.127, 12.52], [6.897, 9.955, 12.873], [4.04, 1.778, 9.923], [9.035, 5.212, 11.185], [1.099, 4.727, 9.988], [8.225, 3.193, 13.154], [4.724, 5.297, 12.023], [1.168, 8.544, 8.891], [1.595, 5.602, 15.502], [4.566, 9.791, 5.438], [4.319, 6.324, 6.098], [8.439, 1.612, 12.768], [2.594, 5.332, 10.281], [7.358, 4.092, 23.189], [9.946, 2.338, 24.288], [4.695, 9.341, 24.28], [3.283, 4.339, 19.282], [9.948, 9.338, 24.285], [8.799, 0.592, 24.713], [5.949, 5.839, 22.704], [3.227, 5.841, 22.9], [2.112, 4.092, 23.191], [6.046, 5.731, 20.512], [1.994, 4.289, 21.064], [2.992, 0.35, 19.298], [9.945, 5.837, 24.287], [5.989, 4.094, 24.664], [9.916, 7.385, 20.399], [4.358, 6.234, 19.681], [0.739, 7.594, 24.654], [3.996, 10.089, 14.49], [9.108, 2.098, 19.958], [2.112, 7.592, 23.184], [1.922, 7.606, 21.124], [8.797, 4.092, 24.715], [4.827, 3.915, 20.449], [0.738, 4.087, 24.661], [6.706, 2.271, 18.764], [1.973, 5.938, 18.879], [3.212, 7.575, 18.415], [5.73, 0.485, 14.15], [7.042, 9.66, 18.81], [7.361, 7.586, 23.185], [10.135, 4.528, 19.785], [3.224, 2.344, 22.904], [7.364, 5.64, 18.975], [7.365, 0.889, 15.397], [3.935, 4.129, 17.398], [0.7, 2.334, 22.705], [5.973, 2.275, 20.613], [8.479, 5.837, 22.894], [6.782, 7.653, 20.894], [5.946, 2.35, 22.704], [7.362, 0.591, 23.186], [3.224, 9.342, 22.892], [0.51, 9.115, 20.648], [5.988, 0.593, 24.652], [8.404, 0.768, 18.669], [5.913, 9.522, 20.444], [8.798, 7.584, 24.713], [9.773, 0.418, 17.29], [8.474, 2.343, 22.899], [3.548, 7.595, 24.711], [1.719, 0.418, 20.948], [4.695, 2.343, 24.29], [4.242, 9.092, 19.334], [2.109, 0.591, 23.186], [2.583, 2.414, 19.255], [3.548, 0.59, 24.711], [2.288, 8.13, 16.651], [0.697, 9.342, 22.7], [5.989, 7.592, 24.656], [0.79, 9.435, 17.062], [8.414, 3.839, 19.13], [3.548, 4.095, 24.721], [4.697, 5.842, 24.29], [0.816, 5.952, 20.553], [5.948, 9.337, 22.697], [9.493, 9.927, 19.744], [1.656, 9.156, 18.997], [7.276, 4.006, 21.034], [0.704, 5.837, 22.707], [2.512, 0.452, 17.409], [0.738, 0.586, 24.659], [8.471, 9.339, 22.903], [4.002, 6.724, 14.399], [7.114, 0.582, 21.09], [2.058, 5.339, 12.787], [8.577, 3.31, 14.718], [8.413, 7.781, 18.773], [5.891, 4.856, 15.525], [4.96, 1.907, 15.377], [0.796, 2.825, 15.706], [0.659, 2.379, 13.19], [3.025, 3.65, 14.595], [9.592, 1.246, 15.222], [2.526, 8.505, 14.269], [8.698, 2.902, 17.447], [5.23, 1.488, 12.459], [4.028, 5.403, 15.772], [4.662, 0.795, 20.387], [0.514, 0.685, 11.026], [2.826, 1.392, 15.446], [4.524, 6.87, 17.149], [0.993, 10.226, 15.215], [6.699, 2.915, 16.266], [0.689, 2.484, 20.471], [1.074, 4.173, 14.3]]}, "run_times": ["melt and quench of 2 cells with the learned potential PET-MAD, 64 runs (167 atoms): 3,577 to 6,317 s each on 4 vCPUs (AMD EPYC, Intel Xeon).", "r²SCAN relaxation in VASP, 128 runs (167 atoms): 1,064 to 16,756 s each on 16 vCPUs (AMD EPYC, Intel Xeon).", "HSE06 single point in VASP, 4 runs (167 atoms): 1,799 to 2,546 s each on 16 vCPUs (AMD EPYC)."]}